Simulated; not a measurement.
{"formula": "Zr2NiSn", "space_group": "P2_1/m", "property": "electric field gradients and quadrupole couplings", "method": {"name": "r²SCAN", "program": "our DFT code", "known_error": "In our tests on 74 crystals, 83 quadrupole couplings of various elements lay typically 10% from the measured ones, and within 25% four times in five, though small ones can be far off."}, "notes": ["The gradients are for atoms at rest. Vzz is the tensor's principal value of largest size. A coupling is the size of eQVzz/h, for the isotope's tabulated quadrupole moment Q (Stone, IAEA, INDC(NDS)-0833, 2021). A site's number counts its element's sites in the structure's order.", "Spin–orbit coupling is left out, which can move the gradients at and beside Sn. In our tests it moved some heavy elements' by next to nothing, and Bi's in Bi₂Se₃ by over half.", "The gradient at Ni is less sure than the known error says. In our repeats of gradients over 0.3 × 10²¹ V/m² that passed our other checks, our DFT code's and VASP's sizes differed by over a quarter at 17 of 48 sites of Ni and 12 of 44 of Ir, against 4% of all others."], "caution": "Some of these results are doubtful; see the notes after them.", "values": {"sites": {"Zr1": {"Vzz_1e21_V_per_m2": -3.71, "asymmetry": 0.67, "isotope": "91Zr", "quadrupole_coupling_size_MHz": 15.8, "highest_NQR_line_MHz": 4.42}, "Zr2": {"Vzz_1e21_V_per_m2": 1.44, "asymmetry": 0.68, "isotope": "91Zr", "quadrupole_coupling_size_MHz": 6.12, "highest_NQR_line_MHz": 1.7}, "Ni": {"Vzz_1e21_V_per_m2": -1.5, "asymmetry": 0.09, "Vzz_axis": "at 86° to its shortest bond (to Sn)", "isotope": "61Ni", "quadrupole_coupling_size_MHz": 5.87, "highest_NQR_line_MHz": 2.94}, "Sn": {"Vzz_1e21_V_per_m2": 7.89, "asymmetry": 0.5}}}, "structure": {"cell": {"a": 5.69, "b": 3.772, "c": 8.101, "beta": 112.73}, "sites": [["Zr", "2e", 0.198, 0.25, 0.4468], ["Zr", "2e", 0.2278, 0.25, 0.9031], ["Ni", "2e", 0.6778, 0.25, 0.3016], ["Sn", "2e", 0.6689, 0.25, 0.7919]], "relaxed_in": "r²SCAN", "starting_structure": "a guess, made by putting other elements into a known structure and scaling its cell"}, "ground_state": {"method": "r²SCAN", "program": "our DFT code", "energy_above_hull_meV_per_atom": 141, "magnetic_order": "none"}, "notes_on_the_results": {"notes": ["By Löwdin's projections, Ni's d orbitals hold 8.76 electrons, and dxy + dx²−y² − (dxz + dyz)/2 − dz² is −0.05, with z along the axis of Vzz. These counts move charge from anions to cations, so they compare only between sites with like neighbours, and to about 0.03 electron. A positive imbalance makes Vzz more positive, but uneven p orbitals, which aren't counted, often outweigh it.", "At Zr1, Zr2 and Sn, a coarser mesh of k-points may change the gradient by up to a quarter, or by 0.04 × 10²¹ V/m² where it is small."]}, "run_times": {"this_property": ["Our DFT code, r²SCAN single point with electric field gradients, 2 runs (8 atoms): 19 s (1,152 k-points) and 33 s (2,496 k-points) on 16 vCPUs (AMD EPYC).", "Our DFT code, r²SCAN single point (8 atoms, 560 k-points): 17 s on 16 vCPUs (AMD EPYC).", "Together these used 18 vCPU-minutes."]}}